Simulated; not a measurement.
{"material": "amorphous SiO₂/largely crystalline HfO₂ with an oxide layer of 75% Sn and 25% Nd", "family": "dipole layers between amorphous silica and largely crystalline hafnia", "design": {"dopant": "Sn", "codopant": "Nd", "share": 25}, "added_cations_1e14_per_cm2": {"Nd": 1.81, "Sn": 5.44}, "method": "Learned potentials made this structure. NEP89 quenched the two films, and PET-MAD relaxed them, and then, with every mass set to 25 u, melted the middle of the stack at 5000 K, held it at 3200 K for 4.5 ps, cooled it to 1400 K in 9 ps and then to 100 K, and relaxed it. r²SCAN in our DFT code at 500 eV (PAW, Γ point, dipole correction) then relaxed it for up to 12 steps, towards 0.12 eV/Å. Atoms tagged 0 stayed where the potentials put them, and those tagged 2 moved as one body. The undoped stacks' and crystalline oxides' values were calculated beforehand in our DFT code, with the same PAW files. A threshold shift is the vacuum step of a blank, which is the same stack with a layer of HfO₂, less this stack's. The learned potential is poor for open 4f shells, so it melted La in place of Nd, and only the DFT relaxation tells the two apart. There Nd is trivalent, with its 4f electrons held in the core, so their levels are left out of the gap.", "check_against_measurements": "This method missed its check: for six elements, differences between mean shifts were 0.32 V off, where 0.25 was allowed and predicting no change gives 0.44. That supports a large change's direction, and not its size. The other quantities are unchecked. No measured shift was compared for Nd. No measured shift was compared for Sn.", "limits": "There is no silicon channel, gate metal or fixed charge, and the layer was put at the interface by hand. The potentials have no explicit long-range electrostatics. PET-MAD's energies favour large dipoles more than r²SCAN's do, so it probably exaggerates differences between layers. The slab's free faces can set its gap. The melt's height is fixed by an assumed volume for each oxide, which the added thickness mostly repeats.", "note": "This is one small glass. Its step scatters from glass to glass by 0.6 to 1.2 V, depending on the layer, so only the mean of many is a prediction. A state's shares are as our DFT code divides it among the atoms, and another division would give other shares.", "caution": "Some of these results are doubtful; see the notes after them.", "zero_of_the_shifts": "The blank only adds HfO₂ to HfO₂, which should shift nothing, yet its vacuum step lies 0.26 ± 0.05 V from that of the stack with no layer, for an unknown cause. So the zero of these shifts is unsure by about that much, and those from the blank were mostly more negative than the measured ones. This layer's mean shift is negative from the blank and positive from the stack with no layer, so the calculation doesn't show which way it moves a threshold.", "threshold_shift_of_all_cells_V": {"mean": -0.174, "standard_error": 0.07, "cells": 122, "mean_from_the_stack_with_no_layer": 0.072}, "r2SCAN": {"vacuum_step_hafnia_less_silica_eV": -1.397, "slab_gap_eV": 2.687, "highest_filled_state_shares": {"Si": 0.01, "O": 0.94, "Hf": 0.05, "Sn": 0.0, "Nd": 0.0}, "lowest_empty_state_shares": {"Si": 0.03, "O": 0.58, "Hf": 0.02, "Sn": 0.36, "Nd": 0.01}, "threshold_shift_V": -0.624, "largest_force_left_eV_per_angstrom": 0.048, "dopants": {"Nd": {"effective_coordination_number": 5.78, "oxygen_bond_angstrom": 2.443, "share_of_its_oxygens_on_Si": 0.43, "share_of_its_oxygens_on_Hf": 0.5}, "Sn": {"effective_coordination_number": 5.09, "oxygen_bond_angstrom": 2.012, "share_of_its_oxygens_on_Si": 0.27, "share_of_its_oxygens_on_Hf": 0.73}}, "Si_O_Si_bridges": 42, "oxygens_on_one_Si": 12, "O_O_bonds": 0}, "structure_from_the_learned_potentials": {"cell_angstrom": [10.5, 10.5, 29.0], "elements": "Si O O Si O O Si O O O O O O O O O O O Si Si O Si O O O O Si Si O O Si O O Si Si O Si O Si Si O O O O Si Si O O O O O O O Si Si O O O Si Si Si O O Si O O O Si O O O Si O Hf Hf O Hf O O O Hf O O Hf O O O O O O Hf Hf Hf O O O O Hf O Hf Hf O O Hf Hf O O Hf O Hf Hf O Hf O Hf O Hf O O O O O Hf O O Hf O O O Hf O O O O O O O O O O O Hf O Hf O O O Sn O O O Sn O Sn O Nd Sn O O Nd Sn O O O Sn O O", "tags": "11011001011100100110111101100100010001010000011110010010001101101000101011122212211221222112121122221112122112222112111122112212112121122122111211111111111111111111111", "positions_angstrom": [[4.037, 9.821, 11.359], [3.471, 6.677, 9.645], [6.627, 9.704, 5.24], [9.482, 1.278, 10.651], [7.994, 6.699, 11.781], [6.718, 4.893, 7.434], [4.509, 2.993, 8.147], [5.89, 2.905, 8.981], [7.6, 8.615, 7.532], [1.711, 3.572, 12.838], [5.382, 5.904, 11.347], [6.895, 9.675, 9.901], [5.556, 5.339, 5.097], [1.045, 4.351, 5.757], [3.939, 9.86, 9.739], [8.348, 3.036, 8.097], [1.243, 9.675, 5.371], [7.433, 4.727, 10.032], [1.499, 4.944, 12.018], [0.204, 8.68, 6.147], [4.149, 8.229, 11.727], [6.922, 0.062, 11.241], [9.943, 2.769, 10.255], [0.803, 8.751, 10.518], [4.457, 6.346, 7.216], [5.39, 0.204, 11.72], [3.972, 6.696, 11.188], [7.862, 9.688, 6.317], [9.864, 2.401, 6.06], [1.154, 4.675, 10.442], [4.021, 10.445, 8.256], [7.293, 3.114, 5.649], [2.915, 6.08, 5.123], [0.925, 3.192, 9.729], [3.371, 5.82, 8.279], [4.822, 3.277, 6.567], [7.117, 3.914, 8.677], [9.831, 0.233, 9.439], [1.555, 5.878, 6.013], [6.911, 6.101, 10.763], [3.652, 4.265, 8.696], [3.831, 10.454, 5.136], [1.917, 5.953, 7.594], [3.85, 1.557, 8.346], [6.113, 4.17, 6.095], [9.669, 8.776, 15.914], [6.668, 7.12, 9.494], [0.235, 5.748, 12.823], [8.382, 1.27, 14.394], [1.891, 1.73, 5.989], [5.171, 9.845, 7.275], [0.19, 2.462, 17.984], [8.015, 0.734, 6.805], [0.844, 2.901, 6.494], [7.864, 10.258, 14.099], [9.223, 9.119, 5.639], [2.683, 10.059, 7.421], [0.941, 3.118, 8.107], [10.388, 9.195, 9.292], [7.514, 8.411, 9.111], [2.395, 0.167, 5.934], [2.763, 6.004, 12.103], [6.542, 9.995, 14.945], [8.362, 2.306, 6.626], [2.865, 10.481, 12.262], [4.749, 7.971, 5.217], [0.517, 7.113, 5.756], [4.431, 6.442, 5.602], [9.051, 8.251, 9.649], [0.293, 8.938, 7.754], [1.972, 2.145, 10.391], [5.069, 9.499, 5.676], [7.643, 7.543, 19.581], [1.331, 9.044, 19.739], [5.588, 8.692, 16.073], [3.769, 9.058, 22.084], [4.886, 7.31, 22.373], [6.251, 0.307, 23.845], [9.881, 3.793, 15.457], [3.767, 5.563, 22.084], [4.884, 0.308, 22.37], [5.22, 3.838, 20.235], [10.311, 0.807, 11.983], [7.55, 9.052, 23.474], [3.769, 2.061, 22.082], [2.385, 0.332, 19.855], [9.019, 5.556, 22.085], [6.295, 2.053, 21.887], [8.694, 0.302, 23.895], [3.924, 6.974, 16.647], [3.039, 6.925, 14.79], [2.301, 9.057, 23.477], [6.709, 5.598, 19.726], [3.445, 3.81, 23.897], [4.026, 3.893, 16.482], [6.546, 7.043, 15.97], [8.694, 3.801, 23.894], [4.884, 3.811, 22.37], [8.699, 7.304, 23.901], [7.546, 2.052, 23.471], [2.137, 9.973, 14.988], [3.896, 8.875, 14.972], [2.735, 2.369, 18.582], [2.298, 2.059, 23.472], [3.791, 7.066, 18.71], [1.002, 3.809, 23.846], [9.02, 9.052, 22.084], [6.539, 9.252, 19.768], [8.57, 8.819, 17.098], [10.138, 7.304, 22.376], [10.134, 3.804, 22.371], [1.049, 9.047, 21.893], [7.549, 5.553, 23.474], [3.088, 8.946, 18.5], [9.264, 7.27, 18.315], [3.45, 7.311, 23.903], [6.656, 2.0, 19.772], [0.422, 8.371, 18.175], [10.208, 7.162, 20.264], [7.803, 3.717, 19.957], [6.297, 9.05, 21.889], [6.257, 7.304, 23.847], [1.028, 1.844, 19.749], [0.129, 3.818, 20.227], [6.252, 3.807, 23.845], [2.298, 5.559, 23.476], [4.572, 5.877, 14.25], [1.045, 2.052, 21.889], [5.113, 0.278, 20.246], [3.827, 0.394, 18.433], [6.296, 5.554, 21.888], [7.674, 0.327, 19.689], [1.047, 5.553, 21.891], [1.539, 8.139, 14.101], [2.989, 0.54, 16.559], [3.444, 0.31, 23.895], [9.018, 2.052, 22.081], [5.315, 1.966, 18.276], [1.007, 7.304, 23.852], [1.003, 0.309, 23.846], [5.187, 7.285, 20.159], [5.502, 5.329, 15.875], [5.412, 5.464, 18.175], [10.134, 0.303, 22.371], [2.324, 7.267, 20.14], [10.438, 0.249, 20.232], [1.857, 5.332, 15.355], [8.13, 2.777, 15.608], [0.075, 5.481, 18.122], [7.956, 2.629, 17.552], [9.828, 7.098, 15.845], [1.643, 1.593, 12.284], [5.542, 9.415, 17.959], [0.011, 5.566, 14.838], [2.853, 5.176, 18.913], [9.844, 8.027, 12.131], [4.219, 3.726, 18.468], [7.866, 1.342, 10.924], [1.694, 1.293, 14.27], [1.898, 2.82, 16.184], [1.119, 5.668, 19.847], [9.016, 9.133, 14.427], [8.097, 5.505, 18.193], [7.722, 9.865, 12.501], [9.288, 3.864, 18.488], [0.438, 9.757, 15.974], [6.818, 4.075, 15.105]]}, "structure_after_r2SCAN": {"cell_angstrom": [10.5, 10.5, 29.0], "elements": "Si O O Si O O Si O O O O O O O O O O O Si Si O Si O O O O Si Si O O Si O O Si Si O Si O Si Si O O O O Si Si O O O O O O O Si Si O O O Si Si Si O O Si O O O Si O O O Si O Hf Hf O Hf O O O Hf O O Hf O O O O O O Hf Hf Hf O O O O Hf O Hf Hf O O Hf Hf O O Hf O Hf Hf O Hf O Hf O Hf O O O O O Hf O O Hf O O O Hf O O O O O O O O O O O Hf O Hf O O O Sn O O O Sn O Sn O Nd Sn O O Nd Sn O O O Sn O O", "tags": "11011001011100100110111101100100010001010000011110010010001101101000101011122212211221222112121122221112122112222112111122112212112121122122111211111111111111111111111", "positions_angstrom": [[4.159, 9.711, 11.343], [3.468, 6.684, 9.63], [6.627, 9.704, 5.24], [9.526, 1.248, 10.659], [8.051, 6.595, 11.796], [6.718, 4.893, 7.434], [4.509, 2.993, 8.147], [5.882, 2.925, 8.996], [7.6, 8.615, 7.532], [1.889, 3.444, 12.729], [5.442, 5.775, 11.218], [6.917, 9.71, 9.794], [5.556, 5.339, 5.097], [1.045, 4.351, 5.757], [3.985, 9.849, 9.742], [8.348, 3.036, 8.097], [1.243, 9.675, 5.371], [7.534, 4.703, 10.004], [1.626, 4.82, 11.941], [0.204, 8.68, 6.147], [4.284, 8.119, 11.682], [7.023, -0.026, 11.196], [9.994, 2.746, 10.285], [0.86, 8.717, 10.491], [4.457, 6.346, 7.216], [5.508, 0.068, 11.752], [4.071, 6.607, 11.119], [7.862, 9.688, 6.317], [9.864, 2.401, 6.06], [1.286, 4.598, 10.372], [4.021, 10.445, 8.256], [7.293, 3.114, 5.649], [2.915, 6.08, 5.123], [0.968, 3.12, 9.708], [3.371, 5.82, 8.279], [4.822, 3.277, 6.567], [7.117, 3.914, 8.677], [9.858, 0.224, 9.429], [1.555, 5.878, 6.013], [6.993, 6.05, 10.745], [3.652, 4.265, 8.696], [3.831, 10.454, 5.136], [1.917, 5.953, 7.594], [3.85, 1.557, 8.346], [6.113, 4.17, 6.095], [9.981, 8.559, 15.71], [6.725, 7.115, 9.518], [0.346, 5.568, 12.719], [8.645, 0.969, 14.148], [1.891, 1.73, 5.989], [5.171, 9.845, 7.275], [0.586, 2.052, 17.564], [8.015, 0.734, 6.805], [0.844, 2.901, 6.494], [8.096, 9.977, 13.895], [9.223, 9.119, 5.639], [2.683, 10.059, 7.421], [0.941, 3.118, 8.107], [10.417, 9.184, 9.301], [7.556, 8.402, 9.104], [2.395, 0.167, 5.934], [2.876, 5.908, 12.07], [6.757, 9.732, 14.7], [8.362, 2.306, 6.626], [2.968, 10.331, 12.272], [4.749, 7.971, 5.217], [0.517, 7.113, 5.756], [4.431, 6.442, 5.602], [9.082, 8.242, 9.669], [0.293, 8.938, 7.754], [2.01, 2.025, 10.305], [5.069, 9.499, 5.676], [8.071, 7.105, 19.207], [1.77, 8.636, 19.278], [5.817, 8.299, 15.676], [4.238, 8.618, 21.622], [5.355, 6.87, 21.911], [6.72, -0.133, 23.384], [10.128, 3.506, 15.284], [4.236, 5.123, 21.623], [5.353, -0.131, 21.909], [5.668, 3.412, 19.764], [10.389, 0.756, 11.95], [8.019, 8.612, 23.012], [4.238, 1.621, 21.621], [2.827, -0.073, 19.427], [9.488, 5.116, 21.623], [6.764, 1.613, 21.425], [9.163, -0.137, 23.434], [4.291, 6.625, 16.227], [3.251, 6.653, 14.389], [2.77, 8.617, 23.016], [7.137, 5.195, 19.289], [3.914, 3.37, 23.435], [4.39, 3.537, 16.047], [6.885, 6.729, 15.514], [9.163, 3.361, 23.433], [5.352, 3.371, 21.909], [9.168, 6.864, 23.44], [8.015, 1.612, 23.01], [2.402, 9.743, 14.618], [4.114, 8.555, 14.583], [3.153, 2.003, 18.19], [2.767, 1.619, 23.011], [4.225, 6.671, 18.294], [1.471, 3.369, 23.385], [9.489, 8.612, 21.622], [7.014, 8.857, 19.302], [8.916, 8.566, 16.924], [10.607, 6.864, 21.914], [10.603, 3.364, 21.91], [1.518, 8.608, 21.432], [8.018, 5.113, 23.012], [3.503, 8.545, 18.062], [9.672, 6.877, 17.922], [3.919, 6.871, 23.442], [7.115, 1.605, 19.286], [0.846, 7.965, 17.713], [10.659, 6.721, 19.806], [8.257, 3.331, 19.565], [6.766, 8.61, 21.428], [6.726, 6.864, 23.385], [1.456, 1.418, 19.308], [0.576, 3.403, 19.776], [6.721, 3.367, 23.383], [2.767, 5.119, 23.015], [4.809, 5.606, 13.855], [1.514, 1.613, 21.427], [5.574, -0.143, 19.786], [4.247, -0.004, 18.006], [6.765, 5.114, 21.427], [8.129, -0.065, 19.258], [1.516, 5.113, 21.429], [1.703, 7.896, 13.833], [3.342, 0.209, 16.18], [3.913, -0.13, 23.434], [9.487, 1.612, 21.619], [5.727, 1.553, 17.808], [1.476, 6.864, 23.39], [1.472, -0.131, 23.384], [5.624, 6.847, 19.726], [5.784, 5.04, 15.428], [5.829, 5.082, 17.725], [10.603, -0.137, 21.91], [2.752, 6.848, 19.691], [10.886, -0.195, 19.764], [2.121, 5.08, 15.097], [8.382, 2.471, 15.32], [0.515, 5.06, 17.656], [8.319, 2.208, 17.251], [10.066, 6.859, 15.634], [1.728, 1.477, 12.186], [5.929, 8.975, 17.555], [0.242, 5.284, 14.73], [3.293, 4.773, 18.467], [9.965, 7.804, 12.064], [4.659, 3.323, 18.012], [7.917, 1.306, 10.971], [1.831, 1.149, 14.132], [2.24, 2.568, 15.895], [1.566, 5.241, 19.384], [9.244, 8.853, 14.225], [8.53, 5.101, 17.756], [7.922, 9.629, 12.292], [9.718, 3.467, 18.075], [0.715, 9.573, 15.666], [7.134, 3.767, 14.722]]}, "notes_on_the_results": {"known_limit": "Where our DFT code holds a lanthanide's 4f shell in the core, it uses pslibrary's PAW files with an added f projector. That projector was set by agreement with VASP, so a repeat in VASP isn't wholly independent. "}, "run_times": ["melt and quench of 2 cells with the learned potential PET-MAD, 64 runs (167 atoms): 2,183 to 5,127 s each on 4 vCPUs (AMD EPYC, Intel Xeon).", "r²SCAN relaxation in our DFT code, 128 runs (167 atoms): 126 to 1,354 s each on 16 vCPUs (AMD EPYC, Intel Xeon).", "HSE06 single point in our DFT code, 3 runs (167 atoms): 932 to 1,155 s each on 16 vCPUs (Intel Xeon)."]}